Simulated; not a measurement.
{"formula": "Ba3ScNp2O9", "space_group": "Cm", "property": "relaxed structure and formation energy", "method": {"name": "r²SCAN", "program": "dft", "known_error": "On compounds of Pa to Cm in our tests, with or without rVV10, it missed over 50 measured formation enthalpies by 0.07 to 0.08 eV per atom and 147 volumes by 2.2% on average."}, "notes": ["A learned potential took the relaxation's first steps, and DFT finished it. No distortion of lower symmetry was looked for, except any that an order of spins or orbitals brings, so the crystal may be unstable against one.", "The hull is built from a list of measured and predicted phases of these elements, in the same method. Most of those were relaxed by a learned potential and then loosely by DFT, which in a few left the potential's cell as it was.", "In our tests the cohesive energies of 22 transition metals missed by 0.4 eV per atom on average, and a compound carries its elements' errors in proportion.", "In our tests the cohesive energies of Th to Cm missed by up to 1 eV per atom.", "A label such as Ba1 counts that element's sites, in the structure's order.", "The formation energy is relative to bcc Ba, hcp Sc (ferromagnetic in r²SCAN, unlike the real metal; the moments lower that metal by about 40 meV per Sc atom), α-Np and O₂ molecules.", "Our list of phases has no other structure of this formula, so none was compared.", "A partly filled 5f shell has several states in r²SCAN, and a calculation can end in one that is up to 0.1 eV per atom above the lowest, with another gap and another ranking of the magnetic orders. An order of the 5f electrons can distort a crystal far more here than it really does: in our tests it strained a cubic one by 3.5%.", "The moments on neptunium are the spins alone, without the orbital moment, which opposes the spin and is usually as large or larger. The real moments on neptunium, and their order, may be quite different, or they may vanish.", "Neptunium has no stable isotope, so this crystal is radioactive.", "r²SCAN can choose the wrong magnetic order, or give one to a crystal that really has none."], "caution": "Some of these results are doubtful; see the notes after them.", "structure": {"cell": {"a": 10.546, "b": 6.072, "c": 7.482, "beta": 90.35}, "sites": [["Ba", "2a", 0, 0, 0], ["Ba", "2a", 0.331, 0, 0.3109], ["Ba", "2a", 0.6644, 0, 0.6558], ["Sc", "2a", 0.6638, 0, 0.1578], ["Np", "2a", 0.0005, 0, 0.4805], ["Np", "2a", 0.3327, 0, 0.8298], ["O", "2a", 0.1846, 0, 0.6385], ["O", "2a", 0.4871, 0, 0.0042], ["O", "2a", 0.8265, 0, 0.3154], ["O", "4b", 0.0823, 0.2547, 0.3131], ["O", "4b", 0.2368, 0.2513, 0.9798], ["O", "4b", 0.4297, 0.2455, 0.6725]], "relaxed_in": "r²SCAN", "before_relaxation": {"source": "a calculated one from the Alexandria database", "space_group": "P-3m1", "cell": {"a": 6.108, "c": 7.514}, "sites": [["Ba", "1a", 0, 0, 0], ["Ba", "2d", "1/3", "2/3", 0.3437], ["Sc", "1b", 0, 0, 0.5], ["Np", "2d", "1/3", "2/3", 0.8265], ["O", "3e", 0.5, 0, 0], ["O", "6i", 0.1652, 0.8348, 0.6639]]}}, "values": {"formation_energy_eV_per_atom": -3.437, "energy_above_hull_meV_per_atom": 22, "cohesive_energy_eV_per_atom": 6.4, "band_gap_eV": 0.78, "gap_is_direct": false, "least_direct_gap_eV": 1.12, "density_g_per_cm3": 7.45, "volume_Å3_per_atom": 15.97, "magnetic_order": "ferrimagnetic", "kind_of_order_is_decided_in_this_method": true, "net_moment_μB_per_formula_unit": 1.0, "dimensions_of_bonding": 3, "is_polar": true, "nearest_neighbours_Å": {"Np–O": 2.08, "Sc–O": 2.08, "Ba–O": 2.83}, "neighbours": {"Ba1, Ba2 and Ba3": "12 O at 2.83 to 3.34 Å [BaO₁₂ cuboctahedron]", "Sc": "6 O (3 at 2.08, 2 at 2.16 and 1 at 2.18 Å) [ScO₆ octahedron, angles 87 to 93°]", "Np1": "6 O at 2.17 to 2.27 Å [NpO₆ octahedron, angles 87 to 95°]", "Np2": "6 O at 2.08 to 2.16 Å [NpO₆ octahedron]", "O1 and O6": "2 Np at 2.11 to 2.27 Å (169 to 170° apart) and 4 Ba at 2.89 to 3.34 Å", "O2, O3, O4 and O5": "1 Np at 2.08 to 2.21 Å, 1 Sc at 2.08 to 2.18 Å and 4 Ba at 2.83 to 3.22 Å"}, "shortest_distances_of_other_pairs_Å": {"Ba–Np": 3.59, "Ba–Sc": 3.68}, "lowest_mixture_of_other_formulas": [{"formula": "Ba2ScNpO6", "space_group": "Fm-3m", "share_of_atoms": 0.667, "formation_energy_eV_per_atom": -3.471, "structure_is_by_analogy": true}, {"formula": "BaNpO3", "space_group": "Pnma", "share_of_atoms": 0.333, "formation_energy_eV_per_atom": -3.433, "structure_is_by_analogy": true}], "energy_above_that_mixture_meV_per_atom": 22}, "notes_on_the_results": {"notes": ["The crystal's relaxation began in space group P-3m1 with 15 atoms in the primitive cell, and didn't keep that symmetry.", "Through their 12 O, Ba1 and Ba2 each share faces with 6 Ba, 3 Sc and 5 Np, and corners with 12 Ba. Through its 12 O, Ba3 shares faces with 6 Ba, 2 Sc and 6 Np, and corners with 12 Ba. Through its 6 O, Sc shares faces with 8 Ba, and corners with 6 Np. Through its 6 O, each Np shares faces with 8 Ba, and corners with 3 Sc and 3 Np (Np–O–Np 169 to 170°).", "The starting structure's symmetry leaves electrons in a partly filled degenerate level, so strains that split it were tried too, and led to this state.", "Spin–orbit coupling, which the search of orders leaves out, splits an f shell's levels by itself, so the real crystal may gain nothing by distorting.", "The band gap runs from the top of the valence bands at Γ in the majority spin to the bottom of the conduction bands at the zone-boundary point k = (0, 0, 0.5) in the other. The least direct gap within one spin lies at the zone-boundary point k = (1, 0, 0). r²SCAN puts the filled 5f levels of neptunium too high and the empty ones too low, so the real gap may be much wider than r²SCAN's, as it was by 1.5 to 2 eV in our tests of three dioxides. Here k is in the reciprocal axes of the conventional cell.", "Its bands and formation energy have no values with spin–orbit coupling, since the further runs for that didn't find the crystal's gap again, even without the coupling. In r²SCAN their gaps are 0.65 eV with it and 0.70 eV without it, on their own k-mesh."]}, "run_times": {"relaxation_and_ground_state": ["The learned potential PET-OMat, first guess at the structure, which DFT may not use (15 atoms): 11 s on 4 vCPUs (Intel Xeon).", "r²SCAN single point, 5 runs (15 atoms): from 19 s (144 k-points, light settings) to 1.7 min (144 k-points, spin-polarised, light settings) on 4 vCPUs (Intel Xeon), summing to 3.8 min.", "r²SCAN single point, 38 runs (spin-polarised): from 17 s (30 atoms, 72 k-points, light settings) to 15 min (30 atoms, 54 k-points, light settings) on 16 vCPUs (Intel Xeon), summing to 96 min.", "r²SCAN relaxation, 7 runs (spin-polarised): from 66 s (15 atoms, 144 k-points, 6 steps) to 9.2 min (30 atoms, 48 k-points, 7 steps) on 16 vCPUs (Intel Xeon), summing to 23 min.", "r²SCAN relaxation, unconverged (15 atoms, 90 k-points, spin-polarised, 30 steps): 9.8 min on 16 vCPUs (Intel Xeon).", "r²SCAN single point with band energies, 5 runs (15 atoms, spin-polarised): from 49 s (48 k-points, bands at 16 k-points) to 97 s (90 k-points, bands at 10 k-points) on 16 vCPUs (Intel Xeon), summing to 7.2 min.", "r²SCAN+SOC single point with band energies, 2 runs (15 atoms, 48 k-points): 5.3 min (bands at 16 k-points) and 14 min (with a search for the band edges over many further k-points) on 16 vCPUs (Intel Xeon).", "Together these used 42 vCPU-hours."]}}